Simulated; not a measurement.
{"formula": "CeIr2", "space_group": "Fd-3m", "property": "relaxed structure and ground state", "method": {"name": "RPBE", "program": "dft", "in_general": "The crystal is relaxed with density functional theory in a plane-wave PAW code, using RPBE, a GGA functional, with spin. DFT starts from a learned potential's guess (PET-MAD or PET-OMat) where that lies near the starting structure, and from the starting structure too where the guess goes far. A few collinear magnetic orders are tried wherever a moment survives, and the relaxation keeps the starting symmetry unless such an order lowers it. All this is at 0 K, for perfectly ordered crystals, without zero-point energy, spin–orbit coupling, a Hubbard U or long-range dispersion forces."}, "notes": ["Ce's 4f electrons are in the valence. Functionals often place such levels poorly, and we haven't tested RPBE on them."], "structure": {"origin_choice": 2, "cell": {"a": 7.665}, "sites": [["Ce", "8a", 0.125, 0.125, 0.125], ["Ir", "16d", 0.5, 0.5, 0.5]], "relaxed_in": "RPBE", "starting_structure": "a calculated one from the Materials Project", "before_relaxation": {"space_group": "Fd-3m", "origin_choice": 2, "cell": {"a": 7.595}, "sites": [["Ce", "8a", 0.125, 0.125, 0.125], ["Ir", "16d", 0.5, 0.5, 0.5]]}}, "values": {"volume_Å3_per_atom": 18.76, "density_g_per_cm3": 15.47, "formation_energy_eV_per_atom": -0.777, "band_gap_eV": 0.0, "magnetic_order": "none"}, "notes_on_the_results": {"notes": ["Relaxed CeIr₂: space group Fd-3m, 6 atoms in the primitive cell, 18.76 Å³ per atom, 15.47 g/cm³", "Neighbours: Ce has 12 Ir at 3.18 Å and 4 Ce at 3.32 Å. Ir has 6 Ir at 2.71 Å and 6 Ce at 3.18 Å [icosahedron].", "Formation energy: −0.777 eV per atom, from fcc Ce (space group Fm-3m) and fcc Ir (space group Fm-3m).", "Magnetism: no moments. No lower state came from starting with parallel or opposed spins.", "Band gap (RPBE): none, so it is a metal. The density of states at the Fermi level, averaged over about 0.1 eV, is 1.88 per eV per atom."]}, "run_times": {"this_calculation": ["RPBE single point, 16 runs: from 2 s (6 atoms, 7×7×7 k-mesh, light settings) to 78 s (12 atoms, 256 k-points, spin-polarised, light settings) on 4 vCPUs, summing to 8.8 min.", "RPBE relaxation (6 atoms, 7×7×7 k-mesh, 6 steps): 44 s on 4 vCPUs (Intel Xeon).", "RPBE single point with band energies (6 atoms, 432 k-points, bands at 72 k-points): 4 s on 4 vCPUs (AMD EPYC).", "Together these used 38 vCPU-minutes."]}}